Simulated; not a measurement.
{"title": "Diffusion of Sb through orthorhombic MoN, by Mo vacancies", "series": ["Guests in orthorhombic MoN, on the Mo site", "Sb in conducting nitrides, on a metal's site"], "method": "Plane-wave PAW DFT in our DFT code, in a neutral periodic cell of the ideal crystal, of fixed size, at 0 K, with no zero-point energy or spin–orbit coupling. The learned potential PET-OMat-S 1.0 proposed starting structures, and gives none of the values. r²SCAN relaxed them with quicker settings: a 2×2×2 k-mesh, a smearing of 0.2 eV, coarser grids, larger cores for a host's late metals, and plane waves that fade out around 390 eV. r²SCAN's energies are single points at those structures, on a 7×7×6 mesh (interpolated from a coarser one) with that cutoff at 510 eV and a search for lower electronic and magnetic states, and are extrapolated from a smearing of 0.1 eV to none. PBEsol, RPBE and optB86b-vdW gave single points on the coarse mesh, with spin only where r²SCAN has moments and with those structures stretched to each one's own lattice, and take r²SCAN's correction for the mesh. As a second code, VASP repeated r²SCAN's single points on the coarse mesh, at 600 eV and with its own PAW datasets, and takes the same correction. It's left out where its run seems to have lost the guest's moment, or didn't converge.", "search": "The potential found 20 forms and tried 123 paths between them. r²SCAN then made 25 relaxations, screened the saddles that could matter by single points, and made 21 climbing-image elastic bands, from bent starts. No saddle's vibrations were calculated. The search allows one vacancy, within 4.8 Å of the guest, and at most one host atom on a wrong site, so it leaves out clusters of vacancies. This is diffusion through the perfect lattice, while in a real film grain boundaries are often much faster.", "definitions": "The migration barrier is the highest saddle of the lowest path found on which the guest can travel without end, over the defect's lowest form. The pair has to travel as a whole, so the vacancy must also get round the guest, or leave it and come back. A binding energy is positive where the two attract. The activation energies are the highest saddle over the lone guest on its site, with and without the cost of making the vacancy, and hold at low temperature while few guests are paired. But where a vacancy costs less than the binding energy, most guests on these sites are paired in equilibrium, so the one with equilibrium vacancies counts from the pair, and equals the migration barrier. Clusters aren't allowed for. A guest that prefers another sort of site has to pay that difference too. A removed host atom goes to a reservoir at either of two limits. Each is where the host meets that pure element (body-centred cubic Mo; N₂ gas) or, if that comes first, where the other element's vacancies cost nothing. Each method has its own limits, which are named as in r²SCAN. These are outer bounds, which ignore antisites, the host's other compounds and any that the guest would form. A relaxation volume is by how much the defect would swell the crystal at a fixed shape (which the bulk modulus also assumes), and directions are on the conventional cell's three axes.", "known_errors": "Against measurements, the main method's activation energies with equilibrium vacancies, taken at a pure element's chemical potential or midway between the two and not at these records' narrower limits, were 51% off on average (2.25 eV, and at worst 101% too high, for Mo in MoSi₂) for 10 cases in TiC, ZrC, NbC, NiAl, MoSi₂, TiSi₂, CoSi₂ and TiN, and 9 were too high. That misses our mark for the values. The other functionals erred alike. The cell's size and the search's limits explain a part. The rest, which wasn't tested, is probably that real samples are off stoichiometry, and diffuse by clusters of defects or along boundaries. So diffusion in a real film may be many decades faster. The barrier wasn't checked apart from the other terms. In tests, a final mesh 1.6 times as dense moved 9 barriers by 0.01 eV on average (0.4% of their size, and 0.03 eV at most), and 21 vacancies' formation energies by 0.03 eV on average (1.4% of their size, and 0.13 eV at most). Cells of twice the size moved 14 barriers by 0.09 eV on average (3.0% of their size, and 0.39 eV at most), and 12 vacancies' formation energies by 0.07 eV on average (2.3% of their size, and 0.29 eV at most). VASP in our DFT code's place moved 7 barriers by 0.01 eV on average (0.3% of their size, and 0.02 eV at most), and 4 vacancies' formation energies by 0.01 eV on average (0.3% of their size, and 0.02 eV at most). The search can miss a lower path or form. Of 53 routes that a test searched again, twice as hard and with other potentials, 4 ended with a saddle or a resting form over 0.1 eV lower, and 2 with one that much higher, by up to 23% of the barrier. Binding energies are less sure in proportion. The denser mesh moved 7 of them by 0.03 eV on average (9% of their size, and 0.06 eV at most), and the larger cells moved 10 by 0.04 eV (10%, and 0.14 eV at most).", "doubts": ["Some of these results are doubtful; see the notes after them."], "host": {"name": "orthorhombic MoN", "structure": "MnP type, a distortion of the NiAs stacking, as a model of the hexagonal δ phase, which is unstable at 0 K in r²SCAN", "space_group": "Pnma (62)", "r²SCAN lattice constants, Å": [5.619, 2.854, 5.016], "r²SCAN bulk modulus, GPa": 355, "supercell": "96 sites, at least 10.24 Å from their images", "formation energy, eV per atom": {"r²SCAN": -0.51, "PBEsol": -0.61, "RPBE": -0.22, "optB86b-vdW": -0.59, "r²SCAN in VASP": -0.52}, "r²SCAN mean Bader charges, e": {"Mo": 1.48, "N": -1.48}, "r²SCAN chemical potentials, in eV from the pure elements'": {"Mo-rich": {"Mo": 0.0, "N": -1.03}, "N-rich": {"Mo": -1.03, "N": 0.0}}}, "values": {"migration barrier, eV": {"r²SCAN": 2.72, "PBEsol": 3.17, "RPBE": 2.82, "optB86b-vdW": 3.01}, "vacancy's formation energy, eV": {"against pure Mo": {"r²SCAN": 1.04, "PBEsol": 1.07, "RPBE": 0.53, "optB86b-vdW": 1.07, "r²SCAN in VASP": 1.03}, "Mo-rich": {"r²SCAN": 1.04, "PBEsol": 1.07, "RPBE": 0.53, "optB86b-vdW": 1.07, "r²SCAN in VASP": 1.03}, "N-rich": {"r²SCAN": 0.01, "PBEsol": 0.0, "RPBE": 0.09, "optB86b-vdW": 0.0, "r²SCAN in VASP": 0.0}}, "activation energy with equilibrium vacancies, eV": {"Mo-rich": {"r²SCAN": 2.72, "PBEsol": 3.2, "RPBE": 2.82, "optB86b-vdW": 3.01}, "N-rich": {"r²SCAN": 2.72, "PBEsol": 3.17, "RPBE": 2.82, "optB86b-vdW": 3.01}}, "binding energy of the lowest pair, eV": {"r²SCAN": 1.21, "PBEsol": 1.04, "RPBE": 1.07, "optB86b-vdW": 1.07}, "activation energy at a fixed concentration of vacancies, eV": {"r²SCAN": 1.51, "PBEsol": 2.13, "RPBE": 1.75, "optB86b-vdW": 1.94}, "r²SCAN binding energy of a pair 4.04 Å apart, partly with the quicker settings, eV": 0.13, "the path's highest hop that moves the guest": {"in which": "the guest moves 1.85 Å", "its top over the lowest pair, eV": {"r²SCAN": 0.45, "PBEsol": 0.55, "RPBE": 0.44, "optB86b-vdW": 0.49}}, "directions": "That barrier is for travel along [0 1 0] or any equivalent. A vacancy that goes further than 4.8 Å from the guest wasn't tried, and might open more directions at that barrier.", "migration barrier in all three dimensions (an upper bound), eV": {"r²SCAN": 3.64, "PBEsol": 3.82, "RPBE": 3.5, "optB86b-vdW": 3.72}, "agreement": "r²SCAN, PBEsol, RPBE and optB86b-vdW put the migration barrier from 2.72 to 3.17 eV, a spread of 17% of r²SCAN's value."}, "rates": {"about": "Each is log₁₀ of a rate in s⁻¹, as ν exp(−E/kT) with that functional's energy. ν is 6.7 THz, the frequency in a sine-shaped well of the limiting hop's r²SCAN height, length and mass. That leaves out the entropy and the number of equivalent hops, which can add two or more decades, and an error of 0.1 eV is 0.75 decades at 400 °C.", "one pair's passages over the highest saddle": {"100 °C": {"r²SCAN": -23.9, "PBEsol": -30.0, "RPBE": -25.2, "optB86b-vdW": -27.8}, "400 °C": {"r²SCAN": -7.5, "PBEsol": -10.9, "RPBE": -8.3, "optB86b-vdW": -9.7}, "800 °C": {"r²SCAN": 0.1, "PBEsol": -2.1, "RPBE": -0.4, "optB86b-vdW": -1.3}}}, "the lowest form, in r²SCAN": {"form": "The guest is on a site of Mo, 0.39 Å from its centre. Empty site: Mo (2.3 Å from the guest).", "guest's nearest atoms' distances, Å": {"N": [2.16, 2.19, 2.3, 2.38, 2.49, 2.57], "Mo": [2.7]}, "guest's Bader charge, e": 1.59, "guest's Bader volume, Å³": 14.1, "guest's moment, μB": 0.0, "relaxation volume, Å³": 3.0, "atoms around the guest (x y z from it, Å)": "N -1.70 -1.29 0.38; N 1.78 0.23 1.26; N 1.37 -1.27 -1.35; N -1.60 1.70 0.45; N 1.36 1.64 -1.29; N -1.36 0.22 -2.17; Mo 0.00 1.76 2.05; Mo 0.01 -2.81 -0.38; Mo 2.83 0.17 -0.63; Mo -2.85 0.28 -0.62; Mo -0.02 3.13 -0.33; N -1.33 0.25 2.90; N 1.46 -2.62 1.18; Mo 0.01 -1.27 -3.10"}, "the highest saddle, in r²SCAN": {"on a hop in which": "an atom of Mo moves 1.74 Å", "that atom's nearest atoms' distances, Å": {"N": [1.93, 2.01, 2.04, 2.48]}, "guest's nearest atoms' distances, Å": {"N": [2.16, 2.22, 2.26, 2.3, 2.32, 2.52], "Mo": [2.65, 2.78]}, "guest's Bader charge, e": 1.68, "guest's Bader volume, Å³": 13.2, "guest's moment, μB": 0.01, "relaxation volume, Å³": 5.9, "atoms around the guest (x y z from it, Å)": "N 1.45 1.50 -0.58; N 1.54 -1.53 -0.50; N 1.19 0.00 1.92; N -1.47 1.39 1.09; N -1.45 -1.42 1.13; N -2.12 -0.03 -1.37; Mo -0.65 -0.57 -2.51; Mo 2.75 0.04 0.44; Mo -0.14 2.98 0.13; Mo -0.13 -3.01 0.16; Mo -3.00 -0.06 0.45; Mo -0.16 -1.39 2.92; Mo -0.17 1.37 2.95; N 1.19 0.02 -3.07; N -1.50 -2.73 -1.43"}, "path": {"about": "Energies here are r²SCAN's with the quicker settings, over form A, which is the lowest with the final ones. These hops can be repeated without end, and each round advances the guest by 1.43 Å along [0 1 0] on average.", "forms": {"A": {"energy, eV": 0.0, "form": "The guest is on a site of Mo, 0.39 Å from its centre. Empty site: Mo (2.3 Å from the guest)."}, "B": {"energy, eV": 2.09, "form": "The guest is on a site of Mo, 0.24 Å from its centre. Empty or shared sites: Mo (2.5 Å from the guest), Mo (2.5 Å from the guest). An atom of Mo (2.7 Å from the guest) lies off the sites, 1.97 Å from an atom of N."}}, "hops": [{"from": "A", "to": "B", "in which": "an atom of Mo moves 1.74 Å", "top, eV": 2.7}, {"from": "B", "to": "A", "in which": "an atom of Mo moves 1.74 Å", "top, eV": 2.7}, {"from": "A", "to": "A", "in which": "the guest moves 1.85 Å", "top, eV": 0.45}]}, "notes_on_the_results": {"doubts": ["With the quicker settings the perfect supercell distorts by itself, and gains 0.07 eV. Its defects may distort it differently, so their energies are uncertain by about that much."]}, "run_times": ["r²SCAN relaxation of the perfect supercell, in our DFT code (96 atoms): 48 s on 16 vCPUs (AMD EPYC).", "r²SCAN single points at the full cutoff, on the fine mesh with a search for lower electronic states, and on the coarse mesh, in our DFT code, 2 runs (95 to 96 atoms): 509 to 607 s each on 16 vCPUs (AMD EPYC).", "single points in PBEsol, RPBE, optB86b-vdW, in our DFT code, 2 runs (95 to 96 atoms): 63 to 98 s each on 8 vCPUs (AMD EPYC).", "relaxations of a reference crystal or molecule in each functional, in our DFT code, 8 runs (1 to 8 atoms): 6 to 66 s each on 8 vCPUs (AMD EPYC).", "a search for forms and paths with the learned potential PET-OMat-S 1.0, which only proposes structures (95 atoms): 1,239 s on 8 vCPUs (AMD EPYC).", "a stretch of the search for the lowest path, which is many r²SCAN relaxations and elastic bands, in our DFT code (95 atoms): 338 s on one H100.", "r²SCAN single points at the full cutoff, on the fine mesh with a search for lower electronic states, and on the coarse mesh, in our DFT code, 7 runs (95 to 96 atoms): 30 to 46 s each on one H100.", "single points in PBEsol, RPBE, optB86b-vdW, in our DFT code, 2 runs (95 to 96 atoms): 9 to 69 s each on one H100.", "a search for single sites' forms with the learned potential PET-OMat-S 1.0, which only proposes structures, 2 runs (95 to 96 atoms): 36 to 493 s each on 4 vCPUs (AMD EPYC, Intel Xeon).", "r²SCAN relaxations of one site, in our DFT code, 2 runs (95 to 96 atoms): 68 to 88 s each on 8 vCPUs (AMD EPYC, AMD EPYC 9755)."]}